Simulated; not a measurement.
{"formula": "CoRh5Ga4", "space_group": "P4/mmm", "property": "magnetic moments under pressure", "method": {"name": "r²SCAN, from cells of slightly less and more volume with the shape and atoms relaxed, at 0 K", "program": "dft", "known_error": "In our tests of r²SCAN on three strongly magnetic metals, the net moment's fall with pressure was within 12% of the measured one in two of them, but three times too small in YFe₂, and in 29 crystals whose d ln m/d ln V was 1 or more, another meta-GGA found no magnetic order in half, and typically differed by a factor of two in the rest."}, "notes": ["The remaining notes are on the crystal's structure and ground state.", "r²SCAN puts the magnetic metals Cr, Fe and Co too low in energy beside many of their compounds, so one that has been made can seem unstable, most of all where that element is among its competing phases.", "r²SCAN can give a metal moments that are too large, or that the real one lacks, and can choose the wrong order."], "caution": "The crystal's structure or ground state is in some doubt; see the notes after the results.", "structure": {"cell": {"a": 2.998, "c": 14.923}, "sites": [["Co", "1a", 0, 0, 0], ["Rh", "1d", 0.5, 0.5, 0.5], ["Rh", "2h", 0.5, 0.5, 0.101], ["Rh", "2h", 0.5, 0.5, 0.3005], ["Ga", "2g", 0, 0, 0.1947], ["Ga", "2g", 0, 0, 0.3987]], "relaxed_in": "r²SCAN", "starting_structure": "a calculated one from the Alexandria database"}, "values": {"log_moment_slope_with_log_volume": 0.31, "hydrostatic_bulk_modulus_GPa": 209}, "ground_state": {"method": "r²SCAN", "program": "dft", "energy_above_hull_meV_per_atom": 35, "magnetic_order": "antiferromagnetic", "kind_of_order_is_decided_in_this_method": false}, "notes_on_the_results": {"notes": ["With 2% less and more volume (steps of 0.02 in ln V), and the shape and atoms relaxed, in the same magnetic order, the pressure changes by +4.40 and −3.98 GPa, which is a bulk modulus of 209 GPa. Each 1% of volume changes a by 0.33% and c by 0.34%.", "The integral of the spin density's size, which is 0.26 μB per atom, changes by −0.63% when squeezed and by +0.61% when stretched, so d ln m/d ln V is 0.31.", "The remaining notes are on the crystal's structure and ground state.", "The magnetic order is undecided, since the lowest states are too close to rank with confidence."]}, "run_times": {"this_property": ["r²SCAN relaxation in a fixed cell, 5 runs (20 atoms, 324 k-points, spin-polarised): from 29 s (2 steps) to 1.8 min (3 steps) on 16 vCPUs, summing to 5.0 min."]}}